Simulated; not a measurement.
{"formula": "Ba2Mg3F10", "space_group": "C2/m", "property": "point defect", "of": {"defect": "O on F's site", "site": ["F", "4i", 0.3664, 0, 0.2566]}, "method": {"name": "r²SCAN supercell at one k-point, searched from several starting structures in PBEsol, relaxed in VASP, given its energies by single points in our DFT code, corrected for its size, and set against HSE06's band edges", "program": "VASP 6.6.1 for the supercells' structures, with our DFT code for their energies, our DFT code for the band edges and the permittivity, and pydefect 0.10.1 for the correction", "known_error": "Twenty-four acceptors' levels were 0.26 eV from measured ones on average, and mostly too deep; formation energies were 0.5 eV off for Schottky and Frenkel pairs, nearly all in halides, and a like calculation of neutral oxygen vacancies was 0.8 eV off. All those tests but the oxygen vacancies' had VASP's energies for the supercells, and not our DFT code's. The cells weren't relaxed again in our DFT code, which would usually change the energies only slightly. A capture's relaxation and emission peak are more sensitive to that."}, "notes": ["The remaining notes are on the crystal's structure and ground state.", "The gap of a halide in r²SCAN is typically 25 to 35% too narrow, by our tests."], "caution": "Some of these results are doubtful; see the notes after them.", "structure": {"cell": {"a": 18.487, "b": 5.931, "c": 7.783, "beta": 112}, "sites": [["Ba", "4i", 0.1143, 0, 0.7203], ["Ba", "4i", 0.2172, 0, 0.3154], ["Mg", "4g", 0, 0.2465, 0], ["Mg", "4i", 0.3227, 0, 0.984], ["Mg", "4i", 0.4262, 0, 0.5456], ["F", "4e", 0.25, 0.25, 0], ["F", "4h", 0, 0.2805, 0.5], ["F", "4i", 0.0168, 0, 0.1801], ["F", "4i", 0.2634, 0, 0.7195], ["F", "4i", 0.3664, 0, 0.2566], ["F", "4i", 0.4781, 0, 0.8179], ["F", "8j", 0.1107, 0.2473, 0.0263], ["F", "8j", 0.148, 0.262, 0.4736]], "relaxed_in": "r²SCAN", "starting_structure": "a calculated one from the Materials Project"}, "values": {"host_band_gap_eV": 9.49, "stable_charges": [1, 0, -1], "transition_levels": [{"charges": "+1/0", "above_valence_band_eV": 1.92, "below_conduction_band_eV": 7.57}, {"charges": "0/-1", "above_valence_band_eV": 4.35, "below_conduction_band_eV": 5.14}], "formation_energy_with_fermi_level_at_valence_band_top_eV": {"+1": null, "0": 1.78, "-1": 6.13}, "formation_energy_with_fermi_level_in_mid_gap_eV": 1.39, "growth_for_these_energies": {"favours_the_defect": "most", "chemical_potentials_from_elements_at_0_K_eV": {"O": -1.1, "F": -3.36}, "in_equilibrium_with": ["O₂ gas at 1000 K and 1 bar", "solid BaF₂ from the Materials Project", "solid MgO from the Materials Project"]}, "unpaired_electrons": {"+1": null, "0": 1, "-1": 0}, "capture_of_a_carrier": {"charge_before": 0, "captures": "electron", "zero_phonon_line_eV": 5.13, "relaxation_energy_eV": null, "mean_phonon_energy_meV": null, "huang_rhys_factor": null, "classical_barrier_to_nonradiative_capture_eV": null, "emission_peak_if_radiative_eV": null, "emission_width_at_300_K_eV": null}}, "ground_state": {"method": "r²SCAN", "program": "our DFT code", "energy_above_hull_meV_per_atom": 0, "magnetic_order": "none"}, "notes_on_the_results": {"notes": ["Charges from +1 to −1 were calculated, in a supercell of 60 atoms whose images lie 9.7 Å apart. There, at one mean-value k-point, away from Γ, VASP relaxed 13 defect structures with PBEsol, and then, with r²SCAN, the best at each charge that the defect held. A relaxation stops, often at its first step in the second functional, once it is predicted to gain under 4 meV more in the first or 8 meV in the second, and that gain is counted. One that runs out of steps may have up to 50 meV left. The size correction (after Kumagai and Oba) uses a static permittivity of 8.7 to 11.4 by axis. Of three sites it is on the one that is lowest at a charge of −1, by 0.14 and 0.39 eV in PBEsol. Its other charges were started only there, and on another site its levels may differ. Of the eight sites that F has, only three were calculated.", "Aligned by the mean electrostatic potential, HSE06's valence-band top lies 1.08 eV below r²SCAN's, and its conduction-band bottom 0.26 eV above r²SCAN's, whose gap is 8.15 eV with the supercell's settings. Unless it is said below, a deep level stays put while those edges move, so its depth changes by that edge's shift.", "The formation energies and levels are from single points in our DFT code with r²SCAN, at the same k-point, on the structures that VASP relaxed: the perfect cell's and the defect's at charges of +1, 0 and −1. The elements' energies are our DFT code's too, as the chemical potentials are. The structures, the spins, the orbitals that decide which states count and the relaxation that follows a capture are VASP's. So are r²SCAN's own gap and band edges above, and the energy by which the perfect crystal traps a carrier, which therefore compares only roughly with the energies here.", "At a charge of −1, it has 2 Mg at 1.93 to 2.00 Å and 2 Ba at 2.71 to 2.84 Å, where F had 2 Mg at 1.97 to 2.10 Å and 1 Ba at 2.98 Å. At a charge of 0, with one unpaired electron and 91% of the atoms' spin on one O, it has 2 Mg at 2.02 to 2.10 Å and 2 Ba at 2.94 Å, where F had 2 Mg at 1.97 to 2.10 Å and 2 Ba at 2.98 Å. At a charge of +1, with two unpaired electrons and 78% of the atoms' spin on one O, it has 2 Mg at 2.14 to 2.19 Å and 2 F at 2.33 Å, where F had 2 Mg at 1.97 to 2.10 Å.", "At a charge of 0 the defect can capture an electron from the conduction-band bottom, which frees 5.13 eV. The energy that the atoms then give to phonons is too sensitive to the small forces that were left on the initial structure, so it isn't given, and nor is what follows from it. Any error in HSE06's gap passes into these energies. The electron is taken from its band's edge, though by this method it first traps itself in this crystal, by 0.83 eV, which would lower the zero-phonon line by as much.", "F₂ and O₂ are taken as no richer than at 1000 K and 1 bar, and all else is at 0 K. With the Fermi level near enough to the valence-band top, or less than 3.36 eV below the conduction-band bottom, its energy is below zero, so it would form until it had pushed the Fermi level back.", "By this method, the last hole at a charge of +1 is bound hardly more deeply, if at all, than one that traps itself in the perfect crystal, which gains 1.97 eV with its self-interaction avoided. So it may belong or pass to the host, and that charge may not be stable. Each charge's spin was chosen at a k-point that splits degenerate levels, and in PBEsol unless another came close there, so a higher one may be the true one. Only the nearest neighbours are listed, so longer bonds may be left out. HSE06 often makes so wide a gap too narrow, by a few tenths of an eV or, in the widest, by over 2 eV, so levels may lie further from one edge or both than is given, and one just inside the true gap may be missed. The edges' error also passes into the formation energies of charged states, and of those with a shallow or localised carrier.", "With two or more holes, this defect may have a lower structure than the search found, since the atoms around it can then bond or move in more ways than were tried. So the values that this is likeliest to change aren't given, and the others are for the structures that were found."]}, "run_times": {"this_property": ["Our DFT code, r²SCAN single point (30 atoms, 24 k-points): 8 s on 16 vCPUs (Intel Xeon).", "Our DFT code, r²SCAN single point, 4 runs (60 atoms, 1 k-point): from 22 s (charged cell) to 44 s (spin-polarised) on 4 vCPUs (Intel Xeon), summing to 2.1 min.", "Our DFT code, HSE06 single point with band energies (30 atoms, 16 k-points, bands at 1 k-point): 2.1 min on 16 vCPUs (AMD EPYC).", "Our DFT code, r²SCAN single point with band energies (30 atoms, 48 k-points, bands at 4 k-points): 13 s on 16 vCPUs (AMD EPYC).", "Our DFT code, r²SCAN DFPT Γ-point phonons, permittivity and Born charges with their ground state (30 atoms, 24 k-points, further k-points of its own for the field's response): 5 s on one H100 GPU.", "pydefect, finite-size charge corrections, 14 runs: 2 to 3 s each on 4 vCPUs, summing to 31 s.", "Its runs, timed or not, include those on the perfect crystal, and any on an element, but not those behind its hull of competing phases."]}}